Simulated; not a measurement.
{"material": "amorphous B₂Hf₂O₇ on SiGe₃", "family": "amorphous insulators on silicon, germanium and other cubic channels", "design": {"channel": "SiGe3", "host": "Hf", "guest": "B", "share": 0.5, "nitrogen": 0}, "what": "one periodic stack of amorphous B₂Hf₂O₇ and SiGe₃(001), with two interfaces", "formula": "Hf24B24Ge64O100Si24", "method": "A stack is periodic, with two abrupt interfaces on SiGe₃(001), and has no native oxide, interlayer, hydrogen or fixed charge. The insulator has just enough extra anions to take the electrons of the faces' cut bonds. The channel is an unstrained, ordered cell of eight atoms, and not a random alloy. The insulator was melted and quenched between the faces by the learned potential PET-MAD, with every mass set to 25 u, under restraints that keep the channel whole, its back bonds free of anions, the anions apart and the film unpolarised. Then r²SCAN relaxed it for up to about eight steps at one k-point, with the channel's inner planes held, and lined up the two sides by the potentials at their atoms. The insulator's edges are medians over 6 cells of the glass alone, which PET-MAD quenched and r²SCAN relaxed. They are from PBE0 with 1/ε∞ of exact exchange, in one snapshot of PET-MAD's zero-point and 300 K vibrations. The channel's edges are HSE06's at r²SCAN's lattice, with the valence edge raised as spin–orbit coupling raises r²SCAN's. The code is our DFT code, but for the channel's lattice and spin–orbit shift and the glass's ε∞, which are VASP's.", "check_against_measurements": {"summary": "This method failed its check, against internal photoemission from one group on 12 channels and photoemission from seven groups on silicon. Between channels, a change in the insulator's conduction edge over the channel's valence edge was 0.68 eV off (root mean square), where 0.5 was allowed and predicting no change gives 0.70. A change of insulator was 0.69 eV off for electrons, against 0.64, and 0.87 for holes, against 0.92. Without silica, both were about twice as far off as predicting no change. Against internal photoemission, the conduction edges of insulators other than silica lay 0.5 eV too low on silicon, on average, and 0.5 eV too high on germanium. Barriers for holes were 0.7 eV too high on average, and Al₂O₃'s and HfO₂'s on silicon 0.9 to 2.3 eV too high. Nine of the alloy channels weren't compared, SiGe among them. The channel's gap, which the barrier for electrons subtracts, is unchecked, as are the density, the permittivity and the bonds.", "properties": {}}, "caveats": ["The potential feels no long-range field, and it sets where the ions near the interface end up, and so the interface's dipole. Melting eight pairs again in r²SCAN moved their mean barriers by up to 0.7 eV, and the standard errors leave that out.", "A stack has a gap if r²SCAN gives it over 0.3 eV at its one k-point. The others are averaged in, and the mean is unsound if they are the majority.", "By our own rule, a cell is partly crystallised if its cations' strongest Bragg peak is over half a perfect crystal's. Glassy ones have 0.15 to 0.4 of it, and some lie between.", "The hybrid's gaps of these glasses can miss those of real films by about 2 eV either way. Silica's is 9.9 eV against a measured 8.9 (Afanas'ev and Stesmans, 2000)."], "this_stack": {"electron_barrier_ev": 2.858, "hole_barrier_ev": 3.646, "r2scan_gap_at_one_k_point_ev": 0.983}, "mean_of_all_stacks": {"electron_barrier_ev": 2.792, "hole_barrier_ev": 3.714, "percent_with_a_gap": 90.0}, "partly_crystallised": false, "strongest_bragg_peak_of_the_cations": 0.162, "mean_atom_of_the_channel_faces": {"bonds_to_insulator_anions": 2.062, "bonds_to_insulator_cations": 0.0, "bonds_along_the_face": 0.0, "share_with_under_four_bonds": 0.062}, "largest_force_left_ev_angstrom": 0.052, "quench_ps": 13.8, "structure_from_learned_potential": {"lattice_angstrom": [[11.229, 0.0, 0.0], [0.0, 11.229, 0.0], [0.0, 0.0, 33.46]], "sites_fractional": [["Ge", 0.0216, 0.0239, 0.4155], ["Ge", 0.2325, 0.2394, 0.4167], ["Ge", 0.9719, 0.4331, 0.4243], ["Ge", 0.2567, 0.759, 0.4205], ["Ge", 0.5499, 0.028, 0.4204], ["Ge", 0.7482, 0.2416, 0.4092], ["Ge", 0.5241, 0.5094, 0.4213], ["Ge", 0.7389, 0.7254, 0.4175], ["Ge", 0.3818, 0.1215, 0.3809], ["Ge", 0.3685, 0.6112, 0.3806], ["Ge", 0.8768, 0.1154, 0.3715], ["Ge", 0.8826, 0.6045, 0.3816], ["Si", 0.1186, 0.3683, 0.3743], ["Si", 0.1304, 0.8769, 0.3771], ["Si", 0.625, 0.378, 0.3743], ["Si", 0.6324, 0.8719, 0.3771], ["Si", 0.2536, 0.9993, 0.337], ["Si", 0.2448, 0.4953, 0.3366], ["Si", 0.7476, 0.9927, 0.3344], ["Si", 0.7518, 0.5, 0.3359], ["Ge", 0.9987, 0.248, 0.3328], ["Ge", 0.0004, 0.7469, 0.3387], ["Ge", 0.4982, 0.2509, 0.3363], ["Ge", 0.4953, 0.7477, 0.3382], ["Ge", 0.1264, 0.1236, 0.2936], ["Ge", 0.3736, 0.3764, 0.2936], ["Ge", 0.1264, 0.6236, 0.2936], ["Ge", 0.3736, 0.8764, 0.2936], ["Ge", 0.6264, 0.1236, 0.2936], ["Ge", 0.8736, 0.3764, 0.2936], ["Ge", 0.6264, 0.6236, 0.2936], ["Ge", 0.8736, 0.8764, 0.2936], ["Ge", 0.0014, 0.9986, 0.2508], ["Ge", 0.2486, 0.2514, 0.2508], ["Ge", 0.0014, 0.4986, 0.2508], ["Ge", 0.2486, 0.7514, 0.2508], ["Ge", 0.5014, 0.9986, 0.2508], ["Ge", 0.7486, 0.2514, 0.2508], ["Ge", 0.5014, 0.4986, 0.2508], ["Ge", 0.7486, 0.7514, 0.2508], ["Ge", 0.3736, 0.1236, 0.2088], ["Ge", 0.3736, 0.6236, 0.2088], ["Ge", 0.8736, 0.1236, 0.2088], ["Ge", 0.8736, 0.6236, 0.2088], ["Si", 0.1264, 0.3764, 0.2088], ["Si", 0.1264, 0.8764, 0.2088], ["Si", 0.6264, 0.3764, 0.2088], ["Si", 0.6264, 0.8764, 0.2088], ["Si", 0.2486, 0.9986, 0.1678], ["Si", 0.2486, 0.4986, 0.1678], ["Si", 0.7486, 0.9986, 0.1678], ["Si", 0.7486, 0.4986, 0.1678], ["Ge", 0.0014, 0.2514, 0.1678], ["Ge", 0.0014, 0.7514, 0.1678], ["Ge", 0.5014, 0.2514, 0.1678], ["Ge", 0.5014, 0.7514, 0.1678], ["Ge", 0.1264, 0.1236, 0.1258], ["Ge", 0.3736, 0.3764, 0.1258], ["Ge", 0.1264, 0.6236, 0.1258], ["Ge", 0.3736, 0.8764, 0.1258], ["Ge", 0.6264, 0.1236, 0.1258], ["Ge", 0.8736, 0.3764, 0.1258], ["Ge", 0.6264, 0.6236, 0.1258], ["Ge", 0.8736, 0.8764, 0.1258], ["Ge", 0.0011, 0.9998, 0.0811], ["Ge", 0.2513, 0.2518, 0.0846], ["Ge", 0.0037, 0.4953, 0.0807], ["Ge", 0.2453, 0.7591, 0.0817], ["Ge", 0.5022, 0.9995, 0.0814], ["Ge", 0.7523, 0.2491, 0.0819], ["Ge", 0.5008, 0.4957, 0.0835], ["Ge", 0.7522, 0.7515, 0.0831], ["Ge", 0.3398, 0.1013, 0.0424], ["Ge", 0.3758, 0.6291, 0.0447], ["Ge", 0.8635, 0.1116, 0.0378], ["Ge", 0.8666, 0.6161, 0.0401], ["Si", 0.1433, 0.3774, 0.0398], ["Si", 0.1285, 0.8837, 0.0357], ["Si", 0.6191, 0.3681, 0.0409], ["Si", 0.6453, 0.8876, 0.0409], ["Si", 0.2015, 0.0022, 0.9795], ["Si", 0.266, 0.51, 0.9993], ["Si", 0.7802, 0.9582, 0.9845], ["Si", 0.7122, 0.5165, 0.0012], ["Ge", 0.0169, 0.2393, 0.0025], ["Ge", 0.9903, 0.7506, 0.9979], ["Ge", 0.4979, 0.2104, 0.0098], ["Ge", 0.5269, 0.7383, 0.0065], ["O", 0.1521, 0.8467, 0.8795], ["O", 0.591, 0.279, 0.7395], ["O", 0.6825, 0.7287, 0.5137], ["O", 0.3406, 0.997, 0.9678], ["O", 0.4532, 0.7363, 0.4887], ["O", 0.9788, 0.3049, 0.9536], ["O", 0.8674, 0.8524, 0.893], ["O", 0.8713, 0.8483, 0.9882], ["O", 0.1449, 0.1487, 0.752], ["O", 0.5267, 0.9028, 0.7202], ["O", 0.983, 0.331, 0.8752], ["Hf", 0.9119, 0.6159, 0.6266], ["Hf", 0.5165, 0.0716, 0.7318], ["O", 0.2035, 0.8445, 0.6073], ["O", 0.948, 0.7737, 0.8204], ["Hf", 0.1959, 0.6767, 0.6293], ["O", 0.2644, 0.6239, 0.686], ["B", 0.067, 0.1696, 0.7833], ["O", 0.1802, 0.0596, 0.8921], ["Hf", 0.237, 0.8182, 0.5221], ["O", 0.1152, 0.6139, 0.8422], ["O", 0.0993, 0.6499, 0.7708], ["O", 0.8482, 0.3354, 0.4364], ["Hf", 0.8657, 0.4208, 0.9146], ["O", 0.3836, 0.6951, 0.737], ["Hf", 0.5121, 0.0222, 0.8423], ["O", 0.0057, 0.4246, 0.8064], ["B", 0.9302, 0.837, 0.7865], ["Hf", 0.951, 0.9933, 0.5174], ["O", 0.13, 0.9264, 0.9442], ["O", 0.6126, 0.1494, 0.6867], ["O", 0.1268, 0.1302, 0.4332], ["B", 0.3158, 0.8875, 0.6147], ["B", 0.7349, 0.4187, 0.6551], ["O", 0.018, 0.6917, 0.9439], ["O", 0.3918, 0.8468, 0.4297], ["O", 0.0471, 0.4347, 0.4689], ["O", 0.6132, 0.0466, 0.8932], ["O", 0.9474, 0.182, 0.7789], ["O", 0.3797, 0.7927, 0.6339], ["Hf", 0.9742, 0.7248, 0.8766], ["B", 0.9204, 0.4679, 0.7867], ["O", 0.7158, 0.3432, 0.6873], ["O", 0.0999, 0.9145, 0.5332], ["O", 0.343, 0.1086, 0.7283], ["O", 0.2447, 0.7466, 0.8089], ["O", 0.8272, 0.497, 0.768], ["Hf", 0.8821, 0.2171, 0.8331], ["O", 0.422, 0.9269, 0.8922], ["O", 0.8057, 0.7895, 0.4593], ["O", 0.8487, 0.1136, 0.5475], ["Hf", 0.4077, 0.5176, 0.711], ["O", 0.0428, 0.6801, 0.6576], ["O", 0.3269, 0.5465, 0.6076], ["O", 0.4776, 0.7742, 0.9565], ["Hf", 0.5059, 0.9674, 0.9417], ["B", 0.8923, 0.2163, 0.5333], ["O", 0.4722, 0.556, 0.5588], ["O", 0.0048, 0.8333, 0.754], ["Hf", 0.5784, 0.5907, 0.5084], ["B", 0.2663, 0.1598, 0.753], ["O", 0.4977, 0.099, 0.5232], ["O", 0.6316, 0.6228, 0.4385], ["B", 0.6393, 0.2569, 0.7016], ["O", 0.6045, 0.6044, 0.9831], ["Hf", 0.136, 0.3095, 0.5054], ["Hf", 0.1228, 0.4392, 0.8592], ["O", 0.2624, 0.3945, 0.8237], ["O", 0.5618, 0.0683, 0.7881], ["Hf", 0.4795, 0.4262, 0.6143], ["Hf", 0.5742, 0.7353, 0.7259], ["B", 0.4924, 0.7511, 0.6453], ["O", 0.1066, 0.1818, 0.8223], ["O", 0.3556, 0.9488, 0.5174], ["O", 0.712, 0.749, 0.6889], ["O", 0.2632, 0.3054, 0.4623], ["O", 0.6345, 0.735, 0.7824], ["B", 0.1544, 0.669, 0.8072], ["B", 0.0975, 0.7568, 0.749], ["Hf", 0.276, 0.1764, 0.8465], ["B", 0.77, 0.9545, 0.8143], ["O", 0.9959, 0.1992, 0.5101], ["O", 0.359, 0.49, 0.9624], ["B", 0.0977, 0.5969, 0.9452], ["Hf", 0.5897, 0.3384, 0.8611], ["O", 0.4976, 0.6557, 0.6705], ["Hf", 0.3269, 0.8109, 0.8562], ["B", 0.3012, 0.3619, 0.7865], ["O", 0.7484, 0.3161, 0.8906], ["B", 0.1548, 0.9438, 0.9043], ["O", 0.2901, 0.6791, 0.5553], ["O", 0.931, 0.1172, 0.8855], ["O", 0.4463, 0.2735, 0.591], ["O", 0.8414, 0.0605, 0.9557], ["Hf", 0.7894, 0.0054, 0.9012], ["O", 0.5451, 0.467, 0.8996], ["B", 0.8148, 0.4417, 0.5432], ["O", 0.7133, 0.4904, 0.5298], ["Hf", 0.0662, 0.1944, 0.9136], ["O", 0.3575, 0.9937, 0.6032], ["Hf", 0.6559, 0.4167, 0.7703], ["O", 0.4831, 0.83, 0.8231], ["O", 0.7364, 0.3041, 0.8147], ["O", 0.5199, 0.9429, 0.4725], ["O", 0.6731, 0.8917, 0.8299], ["B", 0.5968, 0.8087, 0.8105], ["O", 0.1973, 0.7561, 0.4691], ["O", 0.843, 0.3257, 0.5384], ["O", 0.95, 0.9883, 0.4593], ["O", 0.2015, 0.2895, 0.8902], ["O", 0.8367, 0.9165, 0.7833], ["O", 0.4254, 0.4022, 0.6683], ["O", 0.7835, 0.466, 0.9638], ["O", 0.0691, 0.5974, 0.5897], ["O", 0.3246, 0.4289, 0.7547], ["Hf", 0.4639, 0.5914, 0.929], ["B", 0.0295, 0.508, 0.5646], ["Hf", 0.3747, 0.135, 0.5659], ["O", 0.1002, 0.4293, 0.5476], ["O", 0.8397, 0.48, 0.6537], ["O", 0.842, 0.8611, 0.5239], ["O", 0.3322, 0.0161, 0.8306], ["O", 0.3129, 0.2349, 0.7846], ["O", 0.4605, 0.2066, 0.8568], ["O", 0.4973, 0.4737, 0.4709], ["O", 0.1568, 0.5912, 0.981], ["O", 0.7901, 0.0565, 0.8352], ["B", 0.3618, 0.5958, 0.5715], ["O", 0.6533, 0.1384, 0.4368], ["B", 0.7749, 0.7919, 0.4999], ["O", 0.5942, 0.8011, 0.6313], ["O", 0.6508, 0.4342, 0.626], ["B", 0.7028, 0.7653, 0.6488], ["O", 0.1089, 0.5182, 0.915], ["O", 0.5485, 0.436, 0.8147], ["B", 0.279, 0.7075, 0.7169], ["O", 0.5718, 0.5384, 0.7347], ["O", 0.795, 0.7417, 0.6235], ["O", 0.2381, 0.2045, 0.5409], ["O", 0.8873, 0.5699, 0.8833], ["B", 0.4542, 0.8281, 0.4644], ["O", 0.9018, 0.514, 0.5644], ["O", 0.1891, 0.7867, 0.7243], ["O", 0.5525, 0.1269, 0.9705], ["O", 0.6809, 0.9137, 0.9508], ["O", 0.1279, 0.1364, 0.9732], ["B", 0.4606, 0.0003, 0.5058], ["O", 0.3689, 0.6685, 0.8881]]}, "structure_after_r2scan": {"lattice_angstrom": [[11.229, 0.0, 0.0], [0.0, 11.229, 0.0], [0.0, 0.0, 33.46]], "sites_fractional": [["Ge", 0.0251, 0.0263, 0.418], ["Ge", 0.2329, 0.2425, 0.4168], ["Ge", 0.9665, 0.4363, 0.4222], ["Ge", 0.2577, 0.7583, 0.4157], ["Ge", 0.5502, 0.0302, 0.4193], ["Ge", 0.7449, 0.2442, 0.4091], ["Ge", 0.5198, 0.511, 0.42], ["Ge", 0.7305, 0.7285, 0.4182], ["Ge", 0.3807, 0.1229, 0.3817], ["Ge", 0.3681, 0.6103, 0.3784], ["Ge", 0.8764, 0.1144, 0.374], ["Ge", 0.8777, 0.6098, 0.3829], ["Si", 0.1174, 0.3682, 0.3742], ["Si", 0.131, 0.8835, 0.3767], ["Si", 0.6232, 0.3793, 0.3741], ["Si", 0.6304, 0.8735, 0.3767], ["Si", 0.2554, 0.0019, 0.3362], ["Si", 0.243, 0.4939, 0.3354], ["Si", 0.7489, 0.9939, 0.3344], ["Si", 0.7521, 0.5011, 0.3357], ["Ge", 0.9976, 0.2458, 0.3332], ["Ge", 0.0001, 0.7489, 0.3387], ["Ge", 0.4973, 0.2508, 0.3359], ["Ge", 0.4956, 0.7486, 0.3371], ["Ge", 0.1264, 0.1236, 0.2936], ["Ge", 0.3736, 0.3764, 0.2936], ["Ge", 0.1264, 0.6236, 0.2936], ["Ge", 0.3736, 0.8764, 0.2936], ["Ge", 0.6264, 0.1236, 0.2936], ["Ge", 0.8736, 0.3764, 0.2936], ["Ge", 0.6264, 0.6236, 0.2936], ["Ge", 0.8736, 0.8764, 0.2936], ["Ge", 0.0014, 0.9986, 0.2508], ["Ge", 0.2486, 0.2514, 0.2508], ["Ge", 0.0014, 0.4986, 0.2508], ["Ge", 0.2486, 0.7514, 0.2508], ["Ge", 0.5014, 0.9986, 0.2508], ["Ge", 0.7486, 0.2514, 0.2508], ["Ge", 0.5014, 0.4986, 0.2508], ["Ge", 0.7486, 0.7514, 0.2508], ["Ge", 0.3736, 0.1236, 0.2088], ["Ge", 0.3736, 0.6236, 0.2088], ["Ge", 0.8736, 0.1236, 0.2088], ["Ge", 0.8736, 0.6236, 0.2088], ["Si", 0.1264, 0.3764, 0.2088], ["Si", 0.1264, 0.8764, 0.2088], ["Si", 0.6264, 0.3764, 0.2088], ["Si", 0.6264, 0.8764, 0.2088], ["Si", 0.2486, 0.9986, 0.1678], ["Si", 0.2486, 0.4986, 0.1678], ["Si", 0.7486, 0.9986, 0.1678], ["Si", 0.7486, 0.4986, 0.1678], ["Ge", 0.0014, 0.2514, 0.1678], ["Ge", 0.0014, 0.7514, 0.1678], ["Ge", 0.5014, 0.2514, 0.1678], ["Ge", 0.5014, 0.7514, 0.1678], ["Ge", 0.1264, 0.1236, 0.1258], ["Ge", 0.3736, 0.3764, 0.1258], ["Ge", 0.1264, 0.6236, 0.1258], ["Ge", 0.3736, 0.8764, 0.1258], ["Ge", 0.6264, 0.1236, 0.1258], ["Ge", 0.8736, 0.3764, 0.1258], ["Ge", 0.6264, 0.6236, 0.1258], ["Ge", 0.8736, 0.8764, 0.1258], ["Ge", 0.999, 0.0017, 0.0813], ["Ge", 0.2503, 0.2524, 0.0849], ["Ge", 0.0027, 0.4963, 0.0808], ["Ge", 0.2443, 0.7602, 0.0819], ["Ge", 0.5011, 0.9998, 0.0822], ["Ge", 0.7505, 0.2498, 0.0823], ["Ge", 0.4986, 0.497, 0.0838], ["Ge", 0.7504, 0.7521, 0.0832], ["Ge", 0.3358, 0.0984, 0.0435], ["Ge", 0.3714, 0.6285, 0.0441], ["Ge", 0.8616, 0.1149, 0.0376], ["Ge", 0.8633, 0.6157, 0.0399], ["Si", 0.1413, 0.3768, 0.0395], ["Si", 0.1259, 0.8856, 0.036], ["Si", 0.6164, 0.3682, 0.0412], ["Si", 0.6407, 0.8879, 0.0406], ["Si", 0.1945, 0.0024, 0.9801], ["Si", 0.2588, 0.5121, 0.9989], ["Si", 0.7751, 0.9669, 0.9873], ["Si", 0.7088, 0.5156, 0.0018], ["Ge", 0.0136, 0.2401, 0.0029], ["Ge", 0.9829, 0.7557, 0.9991], ["Ge", 0.4939, 0.2065, 0.0117], ["Ge", 0.5236, 0.7375, 0.007], ["O", 0.1415, 0.8487, 0.8798], ["O", 0.5703, 0.28, 0.7392], ["O", 0.68, 0.7199, 0.5154], ["O", 0.3327, 0.998, 0.967], ["O", 0.4405, 0.7448, 0.4904], ["O", 0.9724, 0.3051, 0.9542], ["O", 0.8594, 0.8571, 0.8938], ["O", 0.8681, 0.8569, 0.9898], ["O", 0.1264, 0.1592, 0.753], ["O", 0.501, 0.903, 0.7178], ["O", 0.9729, 0.3328, 0.8751], ["Hf", 0.8863, 0.595, 0.6184], ["Hf", 0.4947, 0.0702, 0.7311], ["O", 0.1656, 0.8295, 0.6164], ["O", 0.9341, 0.7738, 0.821], ["Hf", 0.1685, 0.656, 0.6271], ["O", 0.2407, 0.6113, 0.6839], ["B", 0.0523, 0.179, 0.7854], ["O", 0.1687, 0.061, 0.893], ["Hf", 0.2431, 0.8039, 0.5151], ["O", 0.1056, 0.6169, 0.8438], ["O", 0.0824, 0.6476, 0.7724], ["O", 0.8392, 0.345, 0.4354], ["Hf", 0.8599, 0.427, 0.9142], ["O", 0.3618, 0.6935, 0.7327], ["Hf", 0.5021, 0.0244, 0.8426], ["O", 0.9894, 0.4336, 0.8076], ["B", 0.9158, 0.8379, 0.7873], ["Hf", 0.959, 0.9806, 0.5199], ["O", 0.1229, 0.9259, 0.9448], ["O", 0.5875, 0.1486, 0.6861], ["O", 0.116, 0.1466, 0.437], ["B", 0.2806, 0.8688, 0.6144], ["B", 0.7065, 0.4013, 0.6492], ["O", 0.0066, 0.6935, 0.9449], ["O", 0.3918, 0.8451, 0.4282], ["O", 0.038, 0.4307, 0.4676], ["O", 0.6014, 0.0475, 0.8944], ["O", 0.9327, 0.1942, 0.7828], ["O", 0.3549, 0.7753, 0.6297], ["Hf", 0.963, 0.7282, 0.8772], ["B", 0.9051, 0.4733, 0.7866], ["O", 0.688, 0.3432, 0.6853], ["O", 0.1054, 0.8906, 0.5329], ["O", 0.322, 0.1104, 0.7285], ["O", 0.2282, 0.7518, 0.8085], ["O", 0.8111, 0.4976, 0.7676], ["Hf", 0.8584, 0.2242, 0.836], ["O", 0.4141, 0.9255, 0.892], ["O", 0.7864, 0.8025, 0.46], ["O", 0.8691, 0.099, 0.5559], ["Hf", 0.3898, 0.5124, 0.7073], ["O", 0.0138, 0.6441, 0.6537], ["O", 0.3045, 0.5314, 0.6041], ["O", 0.4756, 0.7745, 0.9566], ["Hf", 0.4987, 0.9667, 0.9419], ["B", 0.8819, 0.1989, 0.5343], ["O", 0.4557, 0.5481, 0.557], ["O", 0.9852, 0.8283, 0.7538], ["Hf", 0.5699, 0.5862, 0.5079], ["B", 0.2481, 0.165, 0.7533], ["O", 0.4832, 0.1013, 0.5224], ["O", 0.6208, 0.6278, 0.4395], ["B", 0.6147, 0.2564, 0.7007], ["O", 0.6022, 0.6051, 0.9841], ["Hf", 0.1153, 0.29, 0.4991], ["Hf", 0.112, 0.4402, 0.8584], ["O", 0.2501, 0.4017, 0.8223], ["O", 0.5452, 0.0643, 0.7869], ["Hf", 0.4489, 0.4041, 0.61], ["Hf", 0.5509, 0.7363, 0.7223], ["B", 0.4683, 0.738, 0.6404], ["O", 0.0993, 0.186, 0.8235], ["O", 0.3426, 0.954, 0.5127], ["O", 0.6853, 0.7514, 0.6841], ["O", 0.2613, 0.3067, 0.463], ["O", 0.619, 0.745, 0.7781], ["B", 0.1402, 0.6716, 0.8079], ["B", 0.0765, 0.7503, 0.7485], ["Hf", 0.267, 0.1791, 0.8468], ["B", 0.7555, 0.9596, 0.8152], ["O", 0.9674, 0.1865, 0.5038], ["O", 0.3511, 0.4915, 0.9618], ["B", 0.0832, 0.5964, 0.9457], ["Hf", 0.5786, 0.3466, 0.8592], ["O", 0.4766, 0.6469, 0.6675], ["Hf", 0.3165, 0.8128, 0.8556], ["B", 0.2875, 0.3649, 0.7853], ["O", 0.743, 0.3225, 0.8876], ["B", 0.1448, 0.9449, 0.905], ["O", 0.2778, 0.6774, 0.5554], ["O", 0.917, 0.1211, 0.8858], ["O", 0.399, 0.2531, 0.5897], ["O", 0.8369, 0.0654, 0.9563], ["Hf", 0.7784, 0.0078, 0.9034], ["O", 0.5396, 0.4749, 0.8987], ["B", 0.7956, 0.419, 0.5397], ["O", 0.6958, 0.4735, 0.5269], ["Hf", 0.0556, 0.1958, 0.9134], ["O", 0.3198, 0.9711, 0.5984], ["Hf", 0.6375, 0.4201, 0.7683], ["O", 0.4693, 0.8315, 0.8215], ["O", 0.714, 0.3073, 0.8136], ["O", 0.5156, 0.9452, 0.4715], ["O", 0.6593, 0.8926, 0.8291], ["B", 0.5822, 0.8137, 0.8077], ["O", 0.194, 0.7408, 0.4635], ["O", 0.8154, 0.3009, 0.5377], ["O", 0.9701, 0.9675, 0.4617], ["O", 0.1917, 0.2929, 0.8903], ["O", 0.8287, 0.9243, 0.7857], ["O", 0.4058, 0.3934, 0.6657], ["O", 0.7778, 0.4656, 0.9638], ["O", 0.0517, 0.5787, 0.5837], ["O", 0.3084, 0.4277, 0.7525], ["Hf", 0.4564, 0.5958, 0.9292], ["B", 0.014, 0.4851, 0.5599], ["Hf", 0.3412, 0.1121, 0.5614], ["O", 0.0825, 0.4009, 0.545], ["O", 0.8115, 0.4609, 0.6448], ["O", 0.8389, 0.8567, 0.525], ["O", 0.3216, 0.0188, 0.8317], ["O", 0.2999, 0.2376, 0.7848], ["O", 0.4529, 0.2109, 0.8561], ["O", 0.4869, 0.4753, 0.4693], ["O", 0.148, 0.5904, 0.9804], ["O", 0.7684, 0.0629, 0.8363], ["B", 0.346, 0.5878, 0.57], ["O", 0.6497, 0.141, 0.4372], ["B", 0.7667, 0.7916, 0.501], ["O", 0.5692, 0.7869, 0.6253], ["O", 0.6212, 0.4046, 0.6203], ["B", 0.6779, 0.7543, 0.6436], ["O", 0.0852, 0.5151, 0.9157], ["O", 0.5333, 0.4443, 0.8134], ["B", 0.2551, 0.6987, 0.7137], ["O", 0.5506, 0.5398, 0.7334], ["O", 0.7695, 0.7208, 0.6193], ["O", 0.204, 0.1743, 0.5353], ["O", 0.8701, 0.5771, 0.8837], ["B", 0.4496, 0.832, 0.4636], ["O", 0.8857, 0.4916, 0.5591], ["O", 0.1629, 0.7743, 0.7214], ["O", 0.5491, 0.1235, 0.9725], ["O", 0.6762, 0.9204, 0.9524], ["O", 0.1212, 0.1362, 0.9737], ["B", 0.451, 0.0043, 0.5031], ["O", 0.3593, 0.6719, 0.8886]]}, "definitions": "The barrier for holes is the channel's valence edge less the insulator's, and that for electrons is the insulator's conduction edge less the channel's. By our own rule, the glass's valence edge passes over one filled level for every 20 anions, which in oxides usually puts it 0.2 to 0.7 eV under the highest, and with nitrogen can put it further. Its conduction edge passes over up to as many empty levels that are spread over fewer than ten atoms.", "run_times": ["r²SCAN and HSE06 on the channel's crystal in our DFT code (8 atoms): 227 s on 16 vCPUs (AMD EPYC).", "melt, quench and vibrations of the glass with PET-MAD, 6 runs (110 atoms): 899 to 1,088 s each on 4 vCPUs (Intel Xeon).", "r²SCAN relaxation of the glass in our DFT code, 6 runs (110 atoms): 247 to 1,365 s each on 16 vCPUs (AMD EPYC, Intel Xeon).", "levels of the glass in our DFT code, once with HSE06 and twice with dielectric-dependent PBE0, 6 runs (110 atoms): 320 to 625 s each on 16 vCPUs (AMD EPYC, Intel Xeon).", "melt and quench of the insulator on the channel with PET-MAD, 10 runs (236 atoms): 1,027 to 1,796 s each on 16 vCPUs (AMD EPYC).", "r²SCAN relaxation of the stack in our DFT code, 10 runs (236 atoms): 247 to 826 s each on 16 vCPUs (AMD EPYC, Intel Xeon)."]}